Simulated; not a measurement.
{"formula": "Ba2BiSnS5", "space_group": "Cmc2_1", "property": "plasma frequency and Fermi velocity", "method": {"name": "r²SCAN+rVV10", "program": "The DFT code and BoltzTraP2 26.3.1", "known_error": "In our tests on 28 metals, its plasma frequencies missed the measured ones by 13% in the median and were mostly too high, most of all in the magnets Fe and FeSn, at 1.7 and 2.6 times the measured."}, "notes": ["BoltzTraP2 interpolated the bands from 220 irreducible k-points. The sums over the Fermi surface are at 300 K, without spin–orbit coupling. The plasma frequency is Drude's, unscreened. All electrons are taken to have one mean free path λ, which isn't calculated. Correlations that make electrons heavier are left out."], "caution": "Some of these results are doubtful; see the notes after them.", "values": {"plasma_frequency_eV": 2.31, "rms_fermi_velocity_1e5_m_per_s": 5.64, "resistivity_times_mean_free_path_1e-16_ohm_m2": 69.4, "lowest_plasma_frequency_eV": 0.2, "highest_plasma_frequency_eV": 3.96, "resistivity_times_mean_free_path_along_best_axis_1e-16_ohm_m2": 24.8, "resistivity_times_mean_free_path_along_worst_axis_1e-16_ohm_m2": null}, "structure": {"cell": {"a": 4.499, "b": 17.994, "c": 12.276}, "sites": [["Ba", "4a", 0, 0.1137, 0], ["Ba", "4a", 0, 0.1269, 0.3762], ["Bi", "4a", 0, 0.217, 0.6641], ["Sn", "4a", 0, 0.4459, 0.2359], ["S", "4a", 0, 0.04, 0.6521], ["S", "4a", 0, 0.2877, 0.0231], ["S", "4a", 0, 0.3154, 0.3194], ["S", "4a", 0, 0.359, 0.6855], ["S", "4a", 0, 0.4969, 0.9159]], "relaxed_in": "r²SCAN+rVV10", "starting_structure": "a calculated one from the Alexandria database"}, "ground_state": {"method": "r²SCAN+rVV10", "program": "dft", "energy_above_hull_meV_per_atom": 32, "magnetic_order": "none"}, "notes_on_the_results": {"notes": ["The plasma frequency is 3.96 eV along a, 0.60 along c and 0.20 along b, with a root mean square of 2.31. On their own k-mesh, these sums have 0.18 states per eV and atom at the Fermi level.", "The resistivity times λ is 24.8 × 10⁻¹⁶ Ω m² along a, 384 along c and 2800 along b, with a harmonic mean of 69.4. A product of over 999 isn't given as a value, since it is only rough, and the k-mesh's noise can make it far too low.", "Its free electrons move almost only along one direction. Such a metal often opens a gap by a Peierls distortion, which needs a larger cell or less symmetry than the relaxation allows."]}, "run_times": {"this_property": ["r²SCAN+rVV10 single point with band energies, 5 runs (18 atoms, 120 k-points): from 21 s (bands at 48 k-points) to 69 s (bands at 320 k-points) on 16 vCPUs (AMD EPYC), summing to 3.7 min.", "BoltzTraP2, band interpolation and Boltzmann transport, 3 runs (18 atoms, 4 bands): from 2 s (48 irreducible k-points) to 3 s (96 irreducible k-points) on 4 vCPUs (AMD EPYC), summing to 7 s.", "Together these used 59 vCPU-minutes."]}}